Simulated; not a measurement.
{"formula": "Mg2HgTe3", "space_group": "Cc", "property": "point defect", "of": {"defect": "Mg on Hg's site"}, "method": {"name": "HSE06 supercell at one k-point, with the atoms held where r²SCAN+rVV10 left them after a search in PBEsol, and corrected for its size", "program": "VASP 6.6.1, with our DFT code for the band gap and the permittivities, and pydefect 0.10.1 for the correction", "known_error": "This sort of defect wasn't checked systematically, but donors' levels deeper than 0.1 eV were 0.3 eV from measured ones on average, and anion vacancies' 0.5 eV."}, "notes": ["Charges from +2 to −2 were calculated, in a supercell of 48 atoms whose images lie 12.1 Å apart. There, at one mean-value k-point, away from Γ, VASP relaxed 15 defect structures with PBEsol, and then, with r²SCAN+rVV10, the best at each charge that the defect held. A relaxation stops, often at its first step in the second functional, once it is predicted to gain under 4 meV more in the first or 8 meV in the second, and that gain is counted. One that runs out of steps may have up to 50 meV left. The size correction (after Kumagai and Oba) uses a static permittivity of 10.3 to 11.1 by axis.", "An electron that might trap itself beside it wasn't sought. Only the nearest neighbours are listed, so longer bonds may be left out.", "The remaining notes are on the crystal's structure and ground state.", "The gap in r²SCAN+rVV10 is typically 20 to 30% too narrow, by our tests.", "With spin–orbit coupling a gap in r²SCAN+rVV10 is usually too narrow, so it needn't be nearer the real one than the gap without."], "structure": {"cell": {"a": 7.917, "b": 13.709, "c": 7.936, "beta": 109.59}, "sites": [["Mg", "4a", 0, 0.0827, 0], ["Mg", "4a", 0.0044, 0.2496, 0.5006], ["Hg", "4a", 0.0025, 0.4159, 0.9991], ["Te", "4a", 0.3739, 0.0854, 0.1207], ["Te", "4a", 0.3771, 0.253, 0.6286], ["Te", "4a", 0.3832, 0.4161, 0.128]], "relaxed_in": "r²SCAN+rVV10", "starting_structure": "a calculated one from the Alexandria database"}, "values": {"host_band_gap_eV": 2.08, "stable_charges": [0], "transition_levels": []}, "ground_state": {"method": "r²SCAN+rVV10", "program": "our DFT code", "energy_above_hull_meV_per_atom": 12, "magnetic_order": "none"}, "notes_on_the_results": {"notes": ["VASP then ran HSE06 on one of the defect's structures and on the perfect cell, with the atoms held. Those are the states that were stable in r²SCAN or might become so, and the hybrid hasn't tested any other charge. The valence-band top is the perfect cell's highest level, moved by r²SCAN's step from its k-point to the true top, and the gap of 2.1 eV is HSE06's by our DFT code. These values leave out spin–orbit coupling, which narrows the ground state's gap by 0.24 eV.", "The defect is neutral at every Fermi level, with no level found in the gap. No positive state was found to be stable in the gap. No negative state was found to be stable in the gap.", "Counting from the valence-band top, the study from r²SCAN+rVV10's energies, in the same gap, has no level in the gap.", "At a charge of 0, it has 4 Te at 2.81 Å, where Hg had 4 Te at 2.84 Å."]}, "run_times": {"this_property": ["Our DFT code, r²SCAN single point, 2 runs (12 atoms): 13 s (3×3×3 k-mesh) and 30 s (96 k-points) on 4 vCPUs (AMD EPYC).", "Our DFT code, r²SCAN single point with band energies (12 atoms, 3×3×3 k-mesh, bands at 80 k-points): 18 s on 16 vCPUs (AMD EPYC).", "Our DFT code, r²SCAN single point with band energies, 4 runs (12 atoms): from 15 s (3×3×3 k-mesh, bands at 8 k-points) to 34 s (60 k-points, bands at 4 k-points) on 4 vCPUs (AMD EPYC), summing to 85 s.", "Our DFT code, HSE06 single point with band energies (12 atoms, 3×3×3 k-mesh, bands at 3 k-points): 2.5 min on 16 vCPUs (AMD EPYC).", "Our DFT code, r²SCAN DFPT Γ-point phonons, permittivity and Born charges with their ground state (12 atoms, 36 k-points, 6×6×6 k-mesh for the density and further k-points of its own for the field's response): 3.6 min on 16 vCPUs (AMD EPYC).", "pydefect, finite-size charge corrections, 15 runs: 2 to 4 s each on 4 vCPUs (AMD EPYC), summing to 45 s.", "Its runs, timed or not, include those on the perfect crystal, and the semilocal search for the defect's structures."]}}